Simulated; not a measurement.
{"capacitor": "A film of polar (Pca2₁) Hf₀.₅Zr₀.₅O₂ (111), 6 cation planes thick, at the polar bulk's lattice, between Ru(0001) electrodes, with Al in place of all the outermost cations and 1/2 O removed for each outermost cation at the top face", "model": "It's a periodic stack at 0 K, which starts as one domain with abrupt, coherent interfaces, though the search may move their outermost anions. One slab of the electrode joins the film's top to the next image's bottom, which shorts the capacitor. The cell's area is 45.3 Å², each plane has 4 of the film's cations, and the electrodes are strained onto it. The alloy is one ordered arrangement, with the same composition in every layer, so its gap can differ from a random alloy's. Unless a change is named, the film starts stoichiometric, with each face ending in a whole plane of O, one for each outermost cation. Its polar axis is at about 55° to its normal. Polarisation is counted from the cubic fluorite's, with every O kept between its two planes of cations.", "method": "Plane-wave PAW DFT in VASP 6.6.1 at 520 eV, with 4 irreducible k-points, Gaussian smearing of 0.15 eV and no spin. For each face the learned potential PET-MAD proposed structures, from a basin-hopping search of the registry and the outermost atoms' places, at one orientation of the electrode. Where it found several low ones, they were ranked by three DFT steps each, in a film of 4 cation planes whose middle was held as in the bulk. The whole stack's atoms and its third cell vector were then relaxed in r²SCAN+rVV10, with PET-MAD proposing the steps. Every other method is a single point on that structure. A barrier is the distance from the Fermi level to the film's band edge, extrapolated to its outermost cations along the straight line of the electrostatic potential at its middle's atoms, whose slope is the field. In a polar (001) fluorite that line is fitted with a tail from each face, which falls to 31% a plane, so its field is the one that the middle would have without the faces' distortions. r²SCAN+rVV10's edges are those of a crystal that repeats the film's middle, on a Γ-centred mesh and without spin–orbit coupling. Each other method's edges are those, moved by its difference from r²SCAN+rVV10 in the bulk. r²SCAN+rVV10, PBEsol, LDA and RPBE, whose gaps are too small, are each self-consistent in the whole stack, as is TASK, whose gap is wider. The values with HSE06's edges keep r²SCAN+rVV10's potential and Fermi level in the stack. The polarisation is the Berry phase of the crystal that repeats the middle, and the displacement field adds the electrons' response to the film's field, by PBEsol's optical permittivity. A layer's offset is null where it lacks a fifth or more of the bulk's anions. A contact is a pair within 1.2 times the sum of its covalent radii, and isn't a bond where anions lie between two metals.", "known_errors": "These ideal interfaces miss our marks against measured ones, which are rough, oxidised and full of defects. Our 52 barriers with HSE06's edges are a mean of 0.6 eV (28%) off, counting three that we couldn't calculate as wholly wrong, and their changes between electrodes 0.47 eV (94%), with 71% of signs right. In GaN the Fermi level always came out too near the valence band, by up to 1.2 eV. In our own tests, HSE06 in the whole stack differed from its edges alone by a mean of 0.15 eV, and by up to 0.7 (25%). An electrode twice as thick moved two stacks' barriers by up to 0.07 eV (3%), and Quantum ESPRESSO matched VASP's PBEsol barriers to a mean of 0.01 eV (under 1%). The barriers' changes on switching also miss our mark. Eight are a mean of 0.7 eV (130%) from measured ones, which is worse than guessing no change. SrRuO₃'s screening length on BaTiO₃ is 2.1 and 3.4 times two measured ones. An electrode twice as thick moved two stacks' changes by 0.05 eV (14 and 10%). The four built-in voltages that we checked against measurements were a mean of 1.3 V (about 190%) off, and two had the wrong sign. These energies have no measured values to be checked against. Faces of nearly the same energy can have very different barriers, and the search can miss a lower one. Between HfO₂, Hf₀.₅Zr₀.₅O₂ and ZrO₂ on one electrode, beyond the usual shift between those films, 30% of the barriers differed by over 0.25 eV (14% of their mean), and the worst by 2.5 eV, which can reverse the change on switching. So such a difference may come from the face that was found, and not from the film or electrode.", "numerical_checks": {"polarised_upwards": "The relaxation took 6 DFT points, and left a largest force of 0.019 eV/Å. A single point with spin ended with no moment over 0.05 µB. A finer k-mesh moves PBEsol's barriers by up to 0.013 eV (0.3% of its gap), and the voltage across the film from 0.023 to 0.013 V (by 45%).", "polarised_downwards": "The relaxation took 5 DFT points, and left a largest force of 0.019 eV/Å. A single point with spin ended with no moment over 0.05 µB. A finer k-mesh moves PBEsol's barriers by up to 0.003 eV (0.1% of its gap), and the voltage across the film from -0.030 to -0.028 V (by 6%)."}, "the_film's_bulk": {"lattice": "stress-free", "atoms_in_its_cell": 12, "that_cell's_r²SCAN+rVV10_edges_A": [5.245, 5.035, 5.057], "angles_deg": [90.0, 90.0, 90.0], "gaps_eV": {"r²SCAN+rVV10": 4.59, "PBEsol": 4.03, "LDA": 3.97, "RPBE": 4.14, "TASK": 5.33, "HSE06": 5.75}, "the_polar_phase's_r²SCAN+rVV10_polarisation_across_the_film_uC_per_cm2": 31.9, "its_PBEsol_optical_permittivity": 5.31}, "the_electrodes": {"crystal": "hcp Ru", "face": "Ru(0001)", "r²SCAN+rVV10_bulk_a_b_c_A": [2.699, 2.699, 4.255], "principal_strains_to_fit_the_film_percent": [2.6, -0.1], "atomic_planes": 6, "atoms_in_its_first_plane": {"Ru": 7}}, "on_switching": {"about": "Each polarity has its own lowest interfaces, so these include any change in their bonding or registry, which a real electrode may not follow. The effective screening length is ε₀ times the barrier's change over the displacement field's, and is negative where that bonding outweighs the imperfect screening.", "the_bottom_electrode": {"electron_barrier_with_the_polarisation_pointing_away_less_towards_it_eV": {"r²SCAN+rVV10": -0.19, "PBEsol": -0.16, "LDA": -0.16, "RPBE": -0.16, "TASK": -0.2, "the_methods_agree_in_sign": "yes", "PBEsol_on_a_finer_k-mesh": -0.16}, "r²SCAN+rVV10_effective_screening_length_A": -0.026}, "the_top_electrode": {"electron_barrier_with_the_polarisation_pointing_away_less_towards_it_eV": {"r²SCAN+rVV10": 0.13, "PBEsol": 0.11, "LDA": 0.12, "RPBE": 0.1, "TASK": 0.16, "the_methods_agree_in_sign": "yes", "PBEsol_on_a_finer_k-mesh": 0.12}, "r²SCAN+rVV10_effective_screening_length_A": 0.019}, "built-in_voltage_as_the_top's_electron_barrier_less_the_bottom's_interpolated_to_no_displacement_field_V": {"r²SCAN+rVV10": -0.01, "PBEsol": 0.0, "LDA": -0.02, "RPBE": 0.01, "TASK": -0.02, "the_methods_agree_in_sign": "too close to tell"}, "mean_of_the_two_electron_barriers_upwards_less_downwards_eV": {"r²SCAN+rVV10": -0.16, "PBEsol": -0.13, "LDA": -0.14, "RPBE": -0.13, "TASK": -0.18, "the_methods_agree_in_sign": "yes"}, "energy_polarised_upwards_less_downwards_J_per_m2": {"r²SCAN+rVV10": -0.12, "PBEsol": -0.18, "LDA": -0.24, "RPBE": 0.09, "the_methods_agree_in_sign": "no", "PBEsol_on_a_finer_k-mesh": -0.19}, "r²SCAN+rVV10_voltage_on_the_top_electrode_that_would_make_both_equally_stable_to_first_order_V": 0.19}, "what_the_change_does": {"about": "These are against the same capacitor with no change. The changed face was searched afresh, so they include any change in its reconstruction or registry, which can outweigh a small change's own effect.", "without_the_change": "It stays polar, with 109% of the bulk's polarisation across its middle.", "polarised_upwards": {"outcome": "It stays polar, with 97% of the bulk's polarisation across its middle.", "shift_of_the_top's_electron_barrier_eV": {"the_methods_agree_in_sign": "yes"}}, "polarised_downwards": {"outcome": "It stays polar, with 103% of the bulk's polarisation across its middle.", "shift_of_the_top's_electron_barrier_eV": {"r²SCAN+rVV10": 0.13, "PBEsol": 0.11, "LDA": 0.1, "RPBE": 0.12, "TASK": 0.14, "the_methods_agree_in_sign": "yes"}}}, "polarised_upwards": {"outcome": "It stays polar, with 97% of the bulk's polarisation across its middle.", "between_the_outermost_cation_planes_A": 14.38, "barriers_at_the_bottom_and_top_eV": {"HSE06's edges on r²SCAN+rVV10's line-up": {"for_electrons": [2.22, 2.23], "for_holes": [3.55, 3.54]}, "r²SCAN+rVV10": {"for_electrons": [1.8, 1.81], "for_holes": [2.82, 2.81]}, "PBEsol": {"for_electrons": [1.54, 1.57], "for_holes": [2.51, 2.48]}, "LDA": {"for_electrons": [1.48, 1.49], "for_holes": [2.51, 2.51]}, "RPBE": {"for_electrons": [1.61, 1.64], "for_holes": [2.55, 2.52]}, "TASK": {"for_electrons": [2.16, 2.16], "for_holes": [3.19, 3.19]}, "PBEsol_on_a_finer_k-mesh": {"for_electrons": [1.54, 1.55], "for_holes": [2.51, 2.5]}}, "upward_field_in_the_film_MV_per_cm": {"r²SCAN+rVV10": 0.1, "PBEsol": 0.2, "LDA": 0.0, "RPBE": 0.2, "TASK": 0.0}, "r²SCAN+rVV10_in_the_middle": {"upward_polarisation_of_its_structure_at_no_field_uC_per_cm2": 30.9, "upward_displacement_field_uC_per_cm2": 30.9, "strain_across_the_film_percent": 0.1}, "r²SCAN+rVV10_cation_planes_from_the_bottom": {"height_A": [0.0, 2.97, 5.92, 8.87, 11.81, 14.38], "cations'_offset_above_their_layer's_anions_A": [0.15, 0.18, 0.17, 0.18, 0.15, null], "that_offset_in_the_bulk_A": [0.17, 0.17, 0.17, 0.17, 0.17, 0.17], "states_at_the_Fermi_level_per_eV_and_cation": [0.083, 0.0049, 0.00026, 0.00033, 0.0096, 0.021], "cations'_mean_Bader_charge_e": [2.57, 2.67, 2.67, 2.67, 2.67, 2.34]}, "r²SCAN+rVV10_interfaces": {"bottom": {"outermost_cations_to_the_electrode's_first_plane_A": 2.88, "that_plane's_buckling_A": 0.15, "outermost_non-metals'_heights_beyond_those_cations_A": {"O": [0.71, 0.79, 0.82, 0.97]}, "contacts_from_the_film_to_the_electrode": [{"pair": "O–Ru", "per_nm2": 11.0, "shortest_and_mean_A": [1.98, 2.19]}, {"pair": "Zr–Ru", "per_nm2": 17.7, "shortest_and_mean_A": [2.96, 3.43]}, {"pair": "Hf–Ru", "per_nm2": 15.5, "shortest_and_mean_A": [2.99, 3.42]}], "Bader_charge_of_the_electrode's_nearer_half_e_per_nm2": 1.28, "outermost_non-metals'_mean_Bader_charges_e": {"O": -1.24}, "search": "Of 192 structures relaxed on PET-MAD, no other was distinct and low enough to try in DFT."}, "top": {"outermost_cations_to_the_electrode's_first_plane_A": 2.41, "that_plane's_buckling_A": 0.11, "outermost_non-metals'_heights_beyond_those_cations_A": {"O": [0.21, 1.01]}, "contacts_from_the_film_to_the_electrode": [{"pair": "O–Ru", "per_nm2": 8.8, "shortest_and_mean_A": [2.03, 2.15]}, {"pair": "Al–Ru", "per_nm2": 24.3, "shortest_and_mean_A": [2.58, 2.88]}], "Bader_charge_of_the_electrode's_nearer_half_e_per_nm2": -1.61, "outermost_non-metals'_mean_Bader_charges_e": {"O": -1.36}, "search": "PET-MAD relaxed 192 structures, and DFT tried 4. In J/m² over the chosen one they had 0.00, 0.03, 0.06, 0.11 in r²SCAN+rVV10, roughly, and 0.00, 0.05, 0.09, 0.10 on PET-MAD."}}, "r²SCAN+rVV10_structure": {"formula": "O46Hf10Zr10Al4Ru42", "cell_A": [[-3.486, 6.227, 0.0], [-7.27, 0.0, 0.0], [0.564, -2.49, 30.11]], "only_these_atoms_are_printed": "those from 0.7 Å inside the outermost cations' planes to 3.7 Å outside", "atoms_x_y_z_A": "Ru -5.81 2.94 -2.95; Ru -7.84 4.69 -2.93; Ru -3.80 1.14 -2.91; Ru -6.33 0.36 -2.90; Ru -1.18 2.00 -2.87; Ru -3.27 3.82 -2.81; Ru -5.31 5.58 -2.80; O -7.80 4.45 -0.97; O -1.07 1.62 -0.82; O -5.63 1.07 -0.79; O -3.28 4.19 -0.71; O -5.45 5.34 -0.42; Hf -3.52 6.19 -0.10; Zr -5.18 3.19 -0.07; Zr -7.33 6.21 -0.04; Hf -8.94 3.23 0.20; O -3.51 2.01 0.54; O -6.45 1.85 13.76; O -5.09 5.06 14.14; Al -6.86 4.79 14.28; Al -3.41 4.35 14.41; Al -4.81 1.54 14.42; Al -8.13 1.87 14.44; O -8.23 3.67 14.60; O -2.38 1.42 15.40; Ru -7.80 3.75 16.77; Ru -3.13 2.87 16.77; Ru -3.67 0.23 16.77; Ru -5.12 4.59 16.78; Ru -9.86 5.51 16.79; Ru -5.75 1.93 16.80; Ru -1.04 1.04 16.87"}}, "polarised_downwards": {"outcome": "It stays polar, with 103% of the bulk's polarisation across its middle.", "between_the_outermost_cation_planes_A": 14.61, "barriers_at_the_bottom_and_top_eV": {"HSE06's edges on r²SCAN+rVV10's line-up": {"for_electrons": [2.41, 2.37], "for_holes": [3.31, 3.35]}, "r²SCAN+rVV10": {"for_electrons": [1.99, 1.95], "for_holes": [2.58, 2.62]}, "PBEsol": {"for_electrons": [1.7, 1.67], "for_holes": [2.29, 2.32]}, "LDA": {"for_electrons": [1.64, 1.6], "for_holes": [2.3, 2.34]}, "RPBE": {"for_electrons": [1.77, 1.74], "for_holes": [2.34, 2.37]}, "TASK": {"for_electrons": [2.36, 2.32], "for_holes": [2.93, 2.98]}, "PBEsol_on_a_finer_k-mesh": {"for_electrons": [1.7, 1.67], "for_holes": [2.3, 2.33]}}, "upward_field_in_the_film_MV_per_cm": {"r²SCAN+rVV10": -0.3, "PBEsol": -0.2, "LDA": -0.3, "RPBE": -0.2, "TASK": -0.3}, "r²SCAN+rVV10_in_the_middle": {"upward_polarisation_of_its_structure_at_no_field_uC_per_cm2": -32.8, "upward_displacement_field_uC_per_cm2": -32.9, "strain_across_the_film_percent": 0.1}, "r²SCAN+rVV10_cation_planes_from_the_bottom": {"height_A": [0.0, 2.93, 5.88, 8.83, 11.79, 14.61], "cations'_offset_above_their_layer's_anions_A": [-0.22, -0.17, -0.18, -0.18, -0.18, null], "that_offset_in_the_bulk_A": [-0.17, -0.17, -0.17, -0.17, -0.17, -0.17], "states_at_the_Fermi_level_per_eV_and_cation": [0.12, 0.0061, 0.00033, 0.00016, 0.0027, 0.0088], "nearest_phase_of_each_layer": ["polar downwards, but distorted", "polar downwards", "polar downwards", "polar downwards", "polar downwards", null], "cations'_mean_Bader_charge_e": [2.52, 2.67, 2.67, 2.67, 2.67, 2.44]}, "r²SCAN+rVV10_interfaces": {"bottom": {"outermost_cations_to_the_electrode's_first_plane_A": 2.8, "that_plane's_buckling_A": 0.16, "outermost_non-metals'_heights_beyond_those_cations_A": {"O": [-0.3, 0.66, 0.75, 0.8]}, "contacts_from_the_film_to_the_electrode": [{"pair": "O–Ru", "per_nm2": 6.6, "shortest_and_mean_A": [2.04, 2.09]}, {"pair": "Zr–Ru", "per_nm2": 17.7, "shortest_and_mean_A": [2.95, 3.4]}, {"pair": "Hf–Ru", "per_nm2": 13.3, "shortest_and_mean_A": [2.99, 3.3]}], "Bader_charge_of_the_electrode's_nearer_half_e_per_nm2": -0.73, "outermost_non-metals'_mean_Bader_charges_e": {"O": -1.27}, "search": "PET-MAD relaxed 192 structures, and DFT tried 4. In J/m² over the chosen one they had 0.00, 0.05, 0.06, 0.30 in r²SCAN+rVV10, roughly, and 0.00, 0.02, 0.09, 0.31 on PET-MAD."}, "top": {"outermost_cations_to_the_electrode's_first_plane_A": 2.71, "that_plane's_buckling_A": 0.16, "outermost_non-metals'_heights_beyond_those_cations_A": {"O": [0.49, 0.81]}, "contacts_from_the_film_to_the_electrode": [{"pair": "O–Ru", "per_nm2": 8.8, "shortest_and_mean_A": [1.99, 2.19]}, {"pair": "Al–Ru", "per_nm2": 13.3, "shortest_and_mean_A": [2.61, 2.92]}], "the_film_is_reconstructed_here": "Its outermost cations lie up to 1.6 Å from the bulk's sites, and its atoms under the outermost cations lie up to 1.5 Å from the bulk's sites.", "Bader_charge_of_the_electrode's_nearer_half_e_per_nm2": 0.74, "outermost_non-metals'_mean_Bader_charges_e": {"O": -1.47}, "search": "PET-MAD relaxed 192 structures, and DFT tried 4. In J/m² over the chosen one they had 0.00, 0.05, 0.17, 0.04 in r²SCAN+rVV10, roughly, and 0.00, 0.03, 0.18, 0.23 on PET-MAD."}}, "r²SCAN+rVV10_structure": {"formula": "O46Al4Hf10Zr10Ru42", "cell_A": [[-3.486, 6.227, 0.0], [-7.27, 0.0, 0.0], [-0.262, 0.238, 30.545]], "only_these_atoms_are_printed": "those from 0.7 Å inside the outermost cations' planes to 3.7 Å outside", "atoms_x_y_z_A": "Ru -8.21 2.16 -2.87; Ru -6.12 0.40 -2.84; Ru -5.54 3.00 -2.82; Ru -2.92 3.91 -2.82; Ru -3.48 1.30 -2.79; Ru -7.65 4.84 -2.77; Ru -4.86 5.82 -2.71; O -5.75 2.85 -0.80; O -7.83 4.54 -0.75; O -4.27 6.10 -0.66; Hf -5.91 4.86 -0.08; Zr -9.73 4.93 -0.06; Zr -7.56 1.97 0.00; Hf -4.07 1.97 0.14; O -2.17 2.70 0.30; O -5.77 0.73 0.56; O -2.04 1.06 13.97; Al -2.18 2.81 14.29; Al -5.42 2.83 14.36; Al -9.53 5.84 14.65; O -6.08 4.33 15.07; O -8.83 4.25 15.10; Al -5.49 6.00 15.15; O -5.44 1.23 15.19; O -3.80 5.75 15.42; Ru -8.91 3.90 17.24; Ru -6.32 4.74 17.28; Ru -4.82 0.44 17.30; Ru -2.26 1.28 17.33; Ru -6.86 2.11 17.34; Ru -4.21 3.01 17.37; Ru -3.69 5.70 17.41"}}, "run_times": ["r²SCAN+rVV10 relaxation of the film's bulk crystal in VASP (12 atoms): 830 s on 32 vCPUs (AMD EPYC).", "r²SCAN+rVV10, PBEsol, LDA, RPBE, TASK band edges of the film's bulk crystal in VASP (12 atoms): 117 s on 32 vCPUs (AMD EPYC).", "HSE06 band edges of the film's bulk crystal in VASP (12 atoms): 3,415 s on 32 vCPUs (AMD EPYC).", "r²SCAN+rVV10 Berry phases and PBEsol optical permittivity of the film's bulk crystal in VASP (12 atoms): 938 s on 32 vCPUs (AMD EPYC).", "r²SCAN+rVV10 relaxation of an electrode's bulk crystal in VASP (2 atoms): 217 s on 16 vCPUs (AMD EPYC).", "search for an interface's structure with the learned potential PET-MAD, 4 runs (76 to 78 atoms): 348 to 436 s each on 32 vCPUs (AMD EPYC).", "first relaxation of a capacitor with the learned potential PET-MAD, 15 runs (88 to 114 atoms): 13 to 27 s each on 8 vCPUs (AMD EPYC, Intel Xeon).", "r²SCAN+rVV10 relaxation of a capacitor in VASP, with steps from PET-MAD, 15 runs (88 to 114 atoms): 819 to 3,593 s each on 32 vCPUs (AMD EPYC, Intel Xeon).", "r²SCAN+rVV10 single point of a capacitor in VASP, with Bader charges by critic2, 3 runs (112 to 114 atoms): 701 to 1,251 s each on 32 vCPUs (AMD EPYC, Intel Xeon).", "PBEsol, LDA, RPBE single points of a capacitor in VASP, 3 runs (112 to 114 atoms): 815 to 1,319 s each on 32 vCPUs (AMD EPYC).", "PBEsol single point of a capacitor in VASP, 3 runs (112 to 114 atoms): 1,114 to 1,480 s each on 32 vCPUs (AMD EPYC).", "r²SCAN+rVV10 single point of a capacitor with spin in VASP, 3 runs (112 to 114 atoms): 1,820 to 3,028 s each on 32 vCPUs (AMD EPYC, Intel Xeon).", "TASK single point of a capacitor in VASP, 3 runs (112 to 114 atoms): 727 to 1,042 s each on 32 vCPUs (AMD EPYC, Intel Xeon).", "r²SCAN+rVV10 band edges and Berry phase of a crystal that repeats the film's middle in VASP, 3 runs (12 atoms): 73 to 101 s each on 32 vCPUs (AMD EPYC)."]}